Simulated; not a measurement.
{"formula": "FeCoRh2", "space_group": "P4/mmm", "property": "magnetic ground state among collinear orders", "method": {"name": "r²SCAN", "program": "dft", "known_error": "On metals of V to Ni other than oxides and halides in our tests, it told rightly whether a magnet has a net moment or is an antiferromagnet in 82 of 96, made strong magnets' net moments 14% too large on average, and gave moments to 13 of 22 that have no magnetic order. Its competing phases and elements may have used any of our builds. Put on one zero, their energies agreed within 0.13 meV per atom in nine of ten, but about one magnetic run in fifty ended in another state."}, "notes": ["The moments are spins alone, and a site's is that within a sphere whose radius is about 0.4 of its atom's shortest bond.", "Moments that are too large can reverse the polarisation's sign, as they do in iron.", "r²SCAN puts the magnetic metals Cr, Fe and Co too low in energy beside many of their compounds, so one that has been made can seem unstable, most of all where that element is among its competing phases.", "In our tests r²SCAN made most magnetic metals' net moments too large, a few by over half. A weak moment can be several times too large, and even a large one may not be real."], "caution": "Some of these results are doubtful; see the notes after them.", "values": {"magnetic_order": "ferromagnetic", "kind_of_order_is_decided_in_this_method": true, "net_moment_μB_per_formula_unit": 7.64, "magnetisation_T": 1.69, "site_moments_μB": {"Fe": 3.41, "Co": 2.31, "Rh": 1.08}, "spin_polarisation_at_fermi_level_percent": -71, "list_of_orders": [{"order": "parallel spins", "energy_meV_per_magnetic_atom": 0}, {"order": "spins opposed in none of the Co–Fe pairs at 2.97 Å, half of the Fe–Fe pairs at 2.98 Å and half of the Co–Co pairs at 2.98 Å", "energy_meV_per_magnetic_atom": 131}, {"order": "spins opposed in half of the Co–Fe pairs at 2.97 Å, none of the Fe–Fe pairs at 2.98 Å and all of the Co–Co pairs at 2.98 Å", "energy_meV_per_magnetic_atom": 155}, {"order": "spins opposed in half of the Co–Fe pairs at 2.97 Å, none of the Fe–Fe pairs at 2.98 Å and none of the Co–Co pairs at 2.98 Å", "energy_meV_per_magnetic_atom": 195}, {"order": "spins opposed in all of the Co–Fe pairs at 2.97 Å, all of the Fe–Fe pairs at 2.98 Å and all of the Co–Co pairs at 2.98 Å", "energy_meV_per_magnetic_atom": 202}, {"order": "Co opposed to Fe (spins opposed in all of the Co–Fe pairs at 2.97 Å, none of the Fe–Fe pairs at 2.98 Å and none of the Co–Co pairs at 2.98 Å)", "energy_meV_per_magnetic_atom": 225}]}, "structure": {"cell": {"a": 4.203, "c": 2.984}, "sites": [["Fe", "1a", 0, 0, 0], ["Co", "1c", 0.5, 0.5, 0], ["Rh", "2e", 0, 0.5, 0.5]], "relaxed_in": "r²SCAN", "starting_structure": "a calculated one from the Open Quantum Materials Database"}, "ground_state": {"method": "r²SCAN", "program": "dft", "energy_above_hull_meV_per_atom": 14}, "notes_on_the_results": {"notes": ["By their coarse meshes of k-points, the list's energies can be several meV off.", "The polarisation is averaged over about 0.1 eV, and is negative since it favours the minority spin.", "The crystal's relaxation moved far from the starting structure.", "This is the lowest state found from 18 collinear starts. The list's distances and energies, per Fe or Co atom, are from rougher runs with fewer k-points, on the structure relaxed from parallel spins. One opposed order ends in a cell of another shape, which differs from this one by a strain of up to 13%, and lies 116 meV per Fe or Co atom above this state. That isn't a coupling of the spins. An order that turns over less often, as with two layers up and two down, or unevenly, as with one spin in four, lies closer to parallel spins, at +131 meV per Fe or Co atom in the rougher runs, but isn't counted as the best other state. At least one more order whose period is longer than the shortest in its direction lies closer too, and isn't counted either. The list leaves out further states, from +210 up.", "The ground state leaves out spin–orbit coupling, which is strong on Rh, and can change or remove the moments, and with them the order and any gap."]}}